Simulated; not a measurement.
{"formula": "CuAl2O4", "space_group": "Fd-3m", "property": "vacancy", "of": {"defect": "O vacancy", "charge": 0}, "method": {"name": "r²SCAN supercell, relaxed in a fixed cell", "program": "dft", "known_error": "In 25 pure metals the vacancy's energy was 0.3 eV from the measured one on average and up to 1.1 eV off, and O's in twelve oxides 0.8 eV and up to 1.9; no alloy or metallic compound was checked, and of magnetic compounds only two oxides, whose O vacancies were 0.3 and 0.9 eV too high."}, "notes": ["Only the neutral defect was calculated, though in a crystal with a gap a charged one may cost less.", "The remaining notes are on the crystal's structure and ground state.", "A real form can lie above another if it is made at high pressure or temperature. DFT can also misrank two forms, as r²SCAN puts rutile above anatase, and hcp Co above bcc.", "r²SCAN can choose the wrong magnetic order, or give one to a crystal that really has none."], "caution": "Some of these results are doubtful; see the notes after them.", "values": {"formation_energy_with_its_atom_put_in_its_element_eV": null, "element_as": null, "change_of_net_moment_muB": null}, "structure": {"origin_choice": 2, "cell": {"a": 8.079}, "sites": [["Cu", "8a", 0.125, 0.125, 0.125], ["Al", "16d", 0.5, 0.5, 0.5], ["O", "32e", 0.2643, 0.2643, 0.2643]], "relaxed_in": "r²SCAN", "starting_structure": "a calculated one from the Materials Project"}, "ground_state": {"method": "r²SCAN", "program": "dft", "energy_above_hull_meV_per_atom": 73, "magnetic_order": "antiferromagnetic"}, "notes_on_the_results": {"notes": ["Those differ slightly, which adds to the error of any difference between the runs, and can by itself fail a check.", "Its energy isn't settled. The crystal itself has a lower form, into which the defect lets it relax. With the atom put back, the supercell of 112 atoms relaxes to 2 meV per atom under the crystal, or 0.26 eV in all. There O has moved furthest, by 0.16 Å, and to within 0.1 Å the space group is Cmce. In a supercell of 112 atoms that repeats every 11.2 Å, the calculation gave 3.18 eV for the vacancy on O, against O₂ molecules. That is after 0.15 eV was taken off, by an estimate, for electrons or holes that crowd the bands. The vacancy is set against the supercell relaxed without it, which lies 0.26 eV under the undistorted crystal. The cell's net moment changed by 0.07 μB. A lone vacancy's energy in this crystal may be very different, so nothing here counts as a value. A learned potential (PET-OMat) gave DFT its first guess.", "The remaining notes are on the crystal's structure and ground state.", "Another structure of this formula, one from the Materials Project in space group Cm, lies 8 meV per atom below the crystal.", "A distortion to a lower symmetry strains the crystal by up to 2.4% and shifts atoms by up to 0.05 Å, which is averaged out in the structure that is given.", "Without a U, the gap in r²SCAN of a compound with moments on an open d shell can be several times too narrow."]}, "run_times": {"this_property": ["The learned potential PET-OMat, relaxations of a supercell with a vacancy (111 atoms, 3 defect positions): 84 s on 16 vCPUs (Intel Xeon).", "r²SCAN relaxation in a fixed cell (111 atoms, 2×2×2 k-mesh, spin-polarised, 14 steps): 59 min on 16 vCPUs (Intel Xeon).", "r²SCAN relaxation in a fixed cell (111 atoms, 2×2×2 k-mesh, spin-polarised, 14 steps): 2.6 h on 32 vCPUs (Intel Xeon).", "r²SCAN single point, 18 runs (spin-polarised): from 31 s (28 atoms, 192 k-points) to 8.1 min (111 atoms, 48 k-points) on 16 vCPUs (Intel Xeon), summing to 43 min.", "r²SCAN single point (28 atoms, 32 k-points, spin-polarised): 68 s on 4 vCPUs (Intel Xeon).", "r²SCAN relaxation in a fixed cell, 6 runs (2×2×2 k-mesh, spin-polarised): from 93 s (111 atoms, 4 steps) to 6.5 min (111 atoms, 13 steps) on 16 vCPUs (Intel Xeon), summing to 23 min.", "r²SCAN relaxation in a fixed cell, with its SCF unconverged (111 atoms, 2×2×2 k-mesh, spin-polarised): 8.9 min on 16 vCPUs (Intel Xeon).", "Together these used 119 vCPU-hours.", "Its runs, timed or not, include those on the perfect crystal, but not any shared ones behind its element's energy."]}}